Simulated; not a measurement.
{"formula": "CaScMg6", "space_group": "P4/mmm", "property": "orbital make-up of the electronic states", "method": {"name": "r²SCAN, with Löwdin's projections of the states", "program": "our DFT code", "known_error": "In our tests on 61 crystals, our DFT code and VASP agreed within 0.05 eV on a centre and 1 point on a share nine times in ten, but another choice of orbitals often changes a share by 10 to 60% of itself, and typically moves a centre by 0.1 eV, or by 0.3 for an early metal's d and 0.7 for a metal's p."}, "notes": ["Our DFT code projects the states on free atoms' orbitals, made orthogonal by Löwdin's method, and our own script averages over energy, so counts and shares are approximate.", "A shell's centre is the mean energy of the middle 80% of its filled states, over all its element's atoms, and its marks are the means around their 10% and 90% points. Its count includes its share of the bonds, so a formally empty shell has one too.", "Energies are from the Fermi level, and states are counted down to −17 eV. A shell may have gaps between its marks, so its centre is a mean and needn't be a level. Weight in a distant band can pull a mark far out, and the centre too.", "Densities of states are of both spins, and are converged to about 5%, except beside narrow peaks and in dips. Those at the Fermi level are averaged over about 0.1 eV, so beside a steep edge they take in its tail.", "The empty d shell of Ca is projected on for the shares, and not for the counts.", "The d shells of Ca and Sc are wide enough to take in part of the neighbours' states, so their weight in the filled states and at the Fermi level can be too high."], "caution": "Some of these results are doubtful; see the notes after them.", "structure": {"cell": {"a": 4.621, "c": 9.314}, "sites": [["Ca", "1a", 0, 0, 0], ["Sc", "1b", 0, 0, 0.5], ["Mg", "1c", 0.5, 0.5, 0], ["Mg", "1d", 0.5, 0.5, 0.5], ["Mg", "4i", 0, 0.5, 0.2629]], "relaxed_in": "r²SCAN", "starting_structure": "a calculated one from the Alexandria database"}, "values": {"filled_shells": {"Sc 3d": {"electrons_per_atom": 2.3, "centre_eV": -0.88, "lower_mark_eV": -2.6, "upper_mark_eV": -0.1}}, "states_at_the_fermi_level_per_eV_per_atom": 0.7, "mean_states_per_eV_per_atom_in_ranges_from_the_fermi_level": {"−1.5 to 0 eV": 0.57, "−0.3 to 0 eV": 0.71, "0 to 0.3 eV": 0.74, "0 to 1.5 eV": 0.61}, "shares_at_the_fermi_level_percent": {"Sc 3d": 36, "Ca 3d": 17, "the rest": 47}, "states_at_the_fermi_level_per_eV_per_atom_of_its_element": {"Ca 3d": 0.97, "Sc 3d": 2.01}}, "ground_state": {"method": "r²SCAN", "program": "our DFT code", "energy_above_hull_meV_per_atom": 51, "magnetic_order": "antiferromagnetic", "kind_of_order_is_decided_in_this_method": false}, "notes_on_the_results": {"notes": ["Within 1.5 eV of the Fermi level the density of states, per eV and atom and averaged over about 0.1 eV, is highest (0.79) at +0.25 eV. Within 1.5 eV of the Fermi level it is lowest (0.41) at the lower end of that range.", "The rest of the states lies in shells that aren't named, such as most elements' outer s, or in no orbital, as between the atoms. At the Fermi level it is so large that the named shells are a poor description. Most metals' empty p shells aren't projected on, so their neighbours' counts and shares take in part of that weight.", "The remaining notes are on the crystal's structure and ground state.", "The magnetic order is undecided, since the lowest states are too close to rank with confidence. Only some starts reach its moments, and DFT often gives such a metal moments that the real one lacks, so this one's may not be real."]}, "run_times": {"this_property": ["Our DFT code, r²SCAN single point with density of states, 2 runs (16 atoms, 6×6×6 k-mesh, 11×11×11 k-mesh for the density of states, spin-polarised): 46 s each on 16 vCPUs (AMD EPYC).", "Of these, the runs added for the analysis of the shells (methods run: r²SCAN) used 12 vCPU-minutes.", "Of these, the runs added for the analysis of the Fermi level (methods run: r²SCAN) used 12 vCPU-minutes.", "A calculation may also rest on runs that weren't added for it."]}}